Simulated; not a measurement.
{"formula": "Mo4GaSiC2", "space_group": "P-6m2", "property": "relaxed structure and formation energy", "method": {"name": "r²SCAN", "program": "dft", "known_error": "On alloys and other crystals with few anions or none in our tests, it missed measured formation enthalpies by 0.05 eV per atom and volumes by 1.5% on average. Its competing phases and elements may have used any of our builds. Put on one zero, their energies agreed within 0.13 meV per atom in nine of ten, but about one magnetic run in fifty ended in another state."}, "notes": ["A learned potential took the relaxation's first steps, and DFT finished it. No distortion of lower symmetry was looked for, except any that an order of spins or orbitals brings, so the crystal may be unstable against one.", "The hull is built from a list of measured and predicted phases of these elements, in the same method. Most of those were relaxed by a learned potential and then loosely by DFT, which in a few left the potential's cell as it was.", "In our tests the cohesive energies of 22 transition metals missed by 0.4 eV per atom on average, and a compound carries its elements' errors in proportion.", "The states at the Fermi level are averaged over about 0.1 eV.", "A label such as Mo1 counts that element's sites, in the structure's order.", "Our list of phases has no other structure of this formula, so none was compared."], "structure": {"cell": {"a": 3.093, "c": 12.607}, "sites": [["Mo", "2g", 0, 0, 0.351], ["Mo", "2h", "1/3", "2/3", 0.169], ["Ga", "1a", 0, 0, 0], ["Si", "1d", "1/3", "2/3", 0.5], ["C", "2i", "2/3", "1/3", 0.2564]], "relaxed_in": "r²SCAN", "before_relaxation": {"source": "a calculated one from the Open Quantum Materials Database", "space_group": "P-6m2", "cell": {"a": 3.092, "c": 12.784}, "sites": [["Mo", "2g", 0, 0, 0.3506], ["Mo", "2h", "1/3", "2/3", 0.1682], ["Ga", "1a", 0, 0, 0], ["Si", "1d", "1/3", "2/3", 0.5], ["C", "2i", "2/3", "1/3", 0.2565]]}}, "values": {"formation_energy_eV_per_atom": -0.122, "energy_above_hull_meV_per_atom": 120, "cohesive_energy_eV_per_atom": 5.78, "band_gap_eV": 0.0, "states_at_fermi_level_per_eV_per_atom": 0.51, "unenhanced_sommerfeld_coefficient_mJ_per_K2_per_mol_of_atoms": 1.21, "density_g_per_cm3": 8.04, "volume_Å3_per_atom": 13.05, "magnetic_order": "none", "dimensions_of_bonding": 3, "is_polar": false, "nearest_neighbours_Å": {"Mo–C": 2.1, "Mo–Si": 2.59, "Mo–Ga": 2.78}, "neighbours": {"Mo1": "3 C at 2.15 Å, 3 Si at 2.59 Å and 9 Mo (3 at 2.91 and 6 at 3.09 Å)", "Mo2": "3 C at 2.10 Å, 3 Ga at 2.78 Å and 9 Mo (3 at 2.91 and 6 at 3.09 Å)", "Ga": "6 Mo at 2.78 Å and 6 Ga at 3.09 Å [anticuboctahedron]", "Si": "6 Mo at 2.59 Å [trigonal prism]", "C": "6 Mo (3 at 2.10 and 3 at 2.15 Å) [CMo₆ octahedron, angles 86 to 95°]"}, "shortest_distances_of_other_pairs_Å": {"Si–Si": 3.09}, "lowest_mixture_of_other_formulas": [{"formula": "MoC", "space_group": "P-6m2", "share_of_atoms": 0.5, "formation_energy_eV_per_atom": -0.159, "structure_is_from": "the Materials Project"}, {"formula": "Mo5Si3", "space_group": "I4/mcm", "share_of_atoms": 0.333, "formation_energy_eV_per_atom": -0.399, "structure_is_from": "the Materials Project"}, {"formula": "MoGa4", "space_group": "Im-3m", "share_of_atoms": 0.104, "formation_energy_eV_per_atom": -0.175, "structure_is_by_analogy": true}, {"formula": "MoGa2", "space_group": "Cmcm", "share_of_atoms": 0.062, "formation_energy_eV_per_atom": -0.184, "structure_is_from": "Alexandria"}], "energy_above_that_mixture_meV_per_atom": 120}, "notes_on_the_results": {"notes": ["Through its 3 C, each Mo shares edges with 3 Mo, and corners with 9 Mo (Mo–C–Mo 92 to 178°). That count leaves out Ga and Si.", "The formation energy is relative to bcc Mo, α-Ga, diamond Si and graphite.", "No lower state came from starting with parallel spins."]}, "run_times": {"relaxation_and_ground_state": ["The learned potential PET-MAD, first guess at the structure, which DFT may not use (8 atoms): 12 s on 4 vCPUs (AMD EPYC).", "r²SCAN single point, 5 runs (8 atoms): from 9 s (363 k-points, light settings) to 22 s (1,024 k-points) on 4 vCPUs (Intel Xeon), summing to 73 s.", "r²SCAN relaxation (8 atoms, 432 k-points, 7 steps): 22 s on 4 vCPUs (Intel Xeon).", "r²SCAN single point with band energies (8 atoms, 676 k-points, bands at 204 k-points): 23 s on 4 vCPUs (Intel Xeon).", "Together these used 8.7 vCPU-minutes."]}}